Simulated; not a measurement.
{"film": "amorphous La₂Si₂O₇", "guest": "Au", "method": "Plane-wave PAW DFT in our DFT code, at Γ, in fixed periodic cells with one added atom of the guest. Many starts were proposed by a learned potential, and r²SCAN found every structure here, with a cutoff of 330 eV, coarse grids and a held total spin. Energies are single points at those structures, with a free spin and the program's search for lower electronic states, in r²SCAN, r²SCAN+rVV10 and PBEsol at 570 eV, and in HSE06 and DD-PBE0 at 510 eV. (The cutoffs are smooth, and the program's warnings quote their upper ends, 10% higher.) Another method may prefer another site, spin or path than r²SCAN's. DD-PBE0 is PBE0 with 1/ε∞ of exact exchange, here 0.31. A full shell with a wide gap was tested for a magnetic state only in r²SCAN. There is no spin–orbit coupling, and no thermal or zero-point term. A cell's highest filled and lowest empty Kohn–Sham levels are given where they lie at the guest, shifted for its images, which can put them outside the gap.", "cells": "The film is modelled by 6 periodic cells, with no surface, which were chosen from 8 for a low energy, a wide gap and few dangling bonds. First the learned potential PET-MAD-S 1.6 quenched them from the melt at a median rate of about 70 K/ps, with springs to keep hot anions from pairing. r²SCAN, in an earlier build of our DFT code, then aged each by keeping whichever of over 100 local disturbances lowered it, and r²SCAN+rVV10 relaxed it to zero stress. This record uses 2 of them.", "check_against_measurements": "We found no measured energy of solution or charge level to check these against. Ten ions' bonds in silica, two silicate glasses and As₂Se₃ were a mean of 3.7% from those in X-ray absorption, and mostly too long, which missed our mark of 3%. The measured ions have compensating charges nearby, which these lack, and six are in a glass of another composition.", "known_errors": "Cells scatter by a median 0.14 eV, and in 10 trials another seed's first search moved the stablest energy by a mean of 0.15 eV (each about 6% of a typical one), and at worst by 0.65 eV. In cells four times as large, 9 energies at charge +1 moved by a mean of 0.02 eV (about 1%), 16 at +2 by 0.10 eV (2%), and 10 at higher charges by 0.25 eV (5%), and at worst by 0.53 eV. About a tenth of charged sites have a potential that is centred away from the guest, and can be further off. VASP's r²SCAN, at the same structures, differed from 21 energies of solution by a mean of 0.04 eV (1.5%). A search twice as hard found a site over 0.1 eV lower for 16 of 81 charges, and ended that much higher for 3. Real films have rarer and deeper sites, and other defects, than a few small cells do, and their density may differ.", "film_alone": {"atoms_in_a_cell": {"La": 20, "O": 70, "Si": 20}, "density_g_per_cm3": 4.71, "r²SCAN_permittivity_at_Γ_as_a_median_of_three_cells": {"static": 13.55, "optical": 3.24}, "gap_at_Γ_eV": {"r²SCAN": 4.78, "r²SCAN+rVV10": 4.72, "PBEsol": 4.19, "HSE06": 6.01, "DD-PBE0": 7.32}}, "definitions": "An energy of solution is that of moving one atom from its own crystal (fcc Au, relaxed in each semilocal method on a dense mesh), or from the vacuum, to the lowest site found in a cell. Any electrons go to or from the middle of that method's gap. A real contact sets another Fermi level, and each eV higher adds the charge × 1 eV, so a negative energy needn't mean that the metal dissolves. A charge is the whole cell's, and needn't be the guest's oxidation state. Its images are corrected by Kumagai and Oba's scheme. Charges from −1 to +3 were tried. A learned potential relaxed over 100 starts in a cell, in its voids and its bonds, and at each charge r²SCAN relaxed the lowest few and some others. In cell 1 r²SCAN also started from low sites found there for W and Ru. In cell 2 r²SCAN also started from low sites found there for Fe, Pt and Ag. The guest replaces no atom, so a slow reaction with the film could end lower. A charge has values only if r²SCAN leaves no loose electron, hole or spin in the film in at least half of the cells, though the film's own bonds may take up or give a pair of electrons. A level under 0 or over the gap lies in a band. Two of the film's atoms count as bonded up to 0.33 Å over their covalent radii's sum, unless both are Si, Ge, B or P and they share two or more N, O or C neighbours. A bond is listed as broken or made only if their distance also changes by over 0.5 Å, and a metal's contacts with metals, Si or Ge aren't listed.", "stablest_charge_at_mid-gap": {"r²SCAN": "+1", "r²SCAN+rVV10": "+1", "PBEsol": "+1", "HSE06": "+1", "DD-PBE0": "+1"}, "its_mean_energy_of_solution_eV": {"from_its_crystal": {"r²SCAN": 1.18, "r²SCAN+rVV10": 1.04, "PBEsol": 1.27}, "from_the_free_atom": {"r²SCAN": -2.24, "r²SCAN+rVV10": -2.78, "PBEsol": -2.46, "HSE06": -1.6, "DD-PBE0": -1.69}}, "references'_moments_μB": {"the_free_atom": 1.0}, "mean_charge_levels_over_the_valence_edge_eV": {"r²SCAN": {"+3/+1": 1.15, "+1/−1": 2.67}, "r²SCAN+rVV10": {"+3/+1": 1.15, "+1/−1": 2.66}, "PBEsol": {"+3/+1": 0.97, "+1/−1": 2.45}, "HSE06": {"+3/+1": 1.83, "+1/−1": 3.51}, "DD-PBE0": {"+3/+1": 2.55, "+1/−1": 4.28}}, "methods_agree_on": {"the_stablest_charge": true, "the_sign_from_its_crystal": true, "the_sign_from_the_free_atom": true}, "by_charge": {"−1": {"mean_from_its_crystal_eV": {"r²SCAN": 1.75, "r²SCAN+rVV10": 1.65, "PBEsol": 1.98}, "mean_from_the_free_atom_eV": {"r²SCAN": -1.68, "r²SCAN+rVV10": -2.17, "PBEsol": -1.75, "HSE06": -0.58, "DD-PBE0": -0.45}, "r²SCAN_lowest_sites": {"cell 1": {"from_its_crystal_eV": 1.56, "charge_correction_in_that_eV": 0.2, "film's_bonds_changed": {"broken": {"La–O": 42, "Si–O": 1}, "made": {"La–O": 42, "Si–O": 1}}, "neighbours_Å": "La 3.02, La 3.06", "guest's_Bader_charge_e": -0.61, "cell's_moment_μB": 0, "highest_filled_level": {"over_the_film's_valence_edge_eV": 1.99, "share_on_the_guest": 0.62}, "atoms_within_3.6_Å_of_the_guest_xyz": "O 0.93 -2.57 0.89; O -2.14 0.34 2.07; La 0.66 2.87 -0.68; La -1.24 -1.53 -2.34; O 3.25 -0.84 0.05; O 2.92 1.43 0.96; O -1.32 -3.20 -0.43; O 2.24 -0.48 2.70; O -0.87 1.76 -2.98; Si 3.25 -0.11 1.48; O -3.02 0.69 -1.79; O 1.77 1.71 -2.61"}, "cell 2": {"from_its_crystal_eV": 1.93, "charge_correction_in_that_eV": 0.12, "film's_bonds_changed": {"broken": {"La–O": 5}, "made": {"La–O": 5}}, "neighbours_Å": "La 3.01, La 3.12, La 3.14, La 3.35", "guest's_Bader_charge_e": -0.61, "cell's_moment_μB": 0, "highest_filled_level": {"over_the_film's_valence_edge_eV": 1.27, "share_on_the_guest": 0.53}, "lowest_empty_level": {"over_the_film's_valence_edge_eV": 4.87, "share_on_the_guest": 0.16}, "atoms_within_3.6_Å_of_the_guest_xyz": "O -0.19 -0.47 -2.80; O -2.68 -1.21 0.11; La 1.78 0.11 2.42; O -2.44 0.97 -1.57; La 0.94 -2.31 -1.88; O -0.50 1.46 2.72; La 1.00 1.71 -2.44; O -0.46 -1.02 2.97; O 3.00 -1.10 0.67; O 2.91 1.29 -0.76; O 1.46 2.57 1.45; La -2.43 0.08 2.30; Si 3.44 -0.21 -0.56; Si -3.37 -0.22 -0.95; Si 0.05 2.88 2.14"}}}, "0": {"mean_from_its_crystal_eV": {"r²SCAN": 2.14, "r²SCAN+rVV10": 2.01, "PBEsol": 2.38}, "mean_from_the_free_atom_eV": {"r²SCAN": -1.29, "r²SCAN+rVV10": -1.81, "PBEsol": -1.35, "HSE06": -0.4, "DD-PBE0": -0.4}, "r²SCAN_lowest_sites": {"cell 1": {"from_its_crystal_eV": 1.71, "film's_bonds_changed": {"broken": {"La–O": 42, "Si–O": 1}, "made": {"La–O": 40, "Si–O": 1}}, "neighbours_Å": "O 2.22, La 3.34, La 3.36", "guest's_Bader_charge_e": -0.09, "cell's_moment_μB": 1.0, "guest's_Hirshfeld_moment_μB": 0.53, "highest_filled_level": {"over_the_film's_valence_edge_eV": 1.59, "share_on_the_guest": 0.55}, "lowest_empty_level": {"over_the_film's_valence_edge_eV": 2.81, "share_on_the_guest": 0.56}, "atoms_within_3.6_Å_of_the_guest_xyz": "O -1.67 0.37 1.41; O 1.28 -2.39 0.35; O -0.19 -1.84 2.74; Si -3.01 -0.52 1.28; La 1.09 2.94 -1.16; La -0.88 -1.51 -2.87; O -0.95 -3.13 -0.93; O 2.64 -0.40 2.21; O -2.61 0.72 -2.27"}, "cell 2": {"from_its_crystal_eV": 2.57, "film's_bonds_changed": "none", "neighbours_Å": "O 2.19, O 2.56, La 3.07", "guest's_Bader_charge_e": -0.17, "cell's_moment_μB": 1.0, "guest's_Hirshfeld_moment_μB": 0.38, "highest_filled_level": {"over_the_film's_valence_edge_eV": 2.17, "share_on_the_guest": 0.42}, "lowest_empty_level": {"over_the_film's_valence_edge_eV": 3.15, "share_on_the_guest": 0.39}, "atoms_within_3.6_Å_of_the_guest_xyz": "O 0.14 1.78 -1.28; O 0.05 -1.01 2.35; O 0.96 -2.63 -0.23; O -1.90 1.36 1.94; La -2.13 2.17 -0.32; La -1.02 -2.72 1.02; La -0.15 0.24 -3.08; Si 1.34 -0.32 2.94; O 1.16 1.35 2.92; O 3.22 0.90 -0.87; Si 0.86 -2.86 -1.82; La 3.17 -1.48 -0.24; O -0.51 -2.41 -2.55; La 1.79 3.07 -0.25"}}}, "+1": {"mean_from_its_crystal_eV": {"r²SCAN": 1.18, "r²SCAN+rVV10": 1.04, "PBEsol": 1.27}, "mean_from_the_free_atom_eV": {"r²SCAN": -2.24, "r²SCAN+rVV10": -2.78, "PBEsol": -2.46, "HSE06": -1.6, "DD-PBE0": -1.69}, "r²SCAN_lowest_sites": {"cell 1": {"from_its_crystal_eV": 0.91, "film's_bonds_changed": {"broken": {"La–O": 43, "Si–O": 2}, "made": {"La–O": 41, "Si–O": 2}}, "neighbours_Å": "O 1.98, O 2.06", "guest's_Bader_charge_e": 0.37, "cell's_moment_μB": 0, "highest_filled_level": {"over_the_film's_valence_edge_eV": 0.95, "share_on_the_guest": 0.35}, "atoms_within_3.6_Å_of_the_guest_xyz": "O 1.16 0.10 -1.60; O -1.38 0.02 1.53; Si -2.78 -0.62 1.03; O 2.59 -1.59 0.43; O 0.56 -2.02 2.43; O -0.31 -3.13 -0.78; O -3.24 0.00 -0.39; La 0.00 -1.59 -2.87; La 1.62 2.46 -1.48; La -0.56 2.08 2.55; O -2.00 0.86 -2.53; O 0.13 3.51 0.43; O 3.29 1.10 0.76"}, "cell 2": {"from_its_crystal_eV": 1.46, "charge_correction_in_that_eV": 0.05, "film's_bonds_changed": {"broken": {"La–O": 7}, "made": {"La–O": 5}}, "neighbours_Å": "O 1.97, O 2.05", "guest's_Bader_charge_e": 0.35, "cell's_moment_μB": 0, "atoms_within_3.6_Å_of_the_guest_xyz": "O -0.11 1.26 -1.52; O 0.04 -1.13 1.71; O 0.70 -2.66 -0.72; Si 1.27 -0.52 2.55; O 1.07 1.14 2.60; O -2.18 1.42 1.59; O -2.69 -1.20 1.08; La -2.27 2.10 -0.71; La -1.16 -3.01 0.69; O -0.41 3.26 0.42; La 1.75 2.81 -0.54; O 3.12 0.62 -1.22; La -0.16 0.04 -3.49; O 2.67 -1.04 2.03; La 3.07 -1.72 -0.57; Si -2.91 0.05 2.10"}}}, "+2": {"mean_from_its_crystal_eV": {"r²SCAN": 2.81, "r²SCAN+rVV10": 2.64, "PBEsol": 2.85}, "mean_from_the_free_atom_eV": {"r²SCAN": -0.62, "r²SCAN+rVV10": -1.18, "PBEsol": -0.88, "HSE06": -0.01, "DD-PBE0": -0.17}, "r²SCAN_lowest_sites": {"cell 1": {"from_its_crystal_eV": 2.41, "charge_correction_in_that_eV": 0.35, "film's_bonds_changed": {"broken": {"La–O": 42, "Si–O": 2}, "made": {"La–O": 38, "Si–O": 2}}, "neighbours_Å": "O 2.04, O 2.17, O 2.21, O 2.23", "guest's_Bader_charge_e": 0.87, "cell's_moment_μB": 1.0, "guest's_Hirshfeld_moment_μB": 0.52, "highest_filled_level": {"over_the_film's_valence_edge_eV": 1.25, "share_on_the_guest": 0.43}, "lowest_empty_level": {"over_the_film's_valence_edge_eV": 2.41, "share_on_the_guest": 0.5}, "atoms_within_3.6_Å_of_the_guest_xyz": "O 0.24 0.78 -1.87; O -0.02 -1.14 1.84; O 2.02 -0.89 -0.15; O -1.91 0.83 0.79; O -0.80 -2.49 -1.29; Si 3.27 0.16 0.12; O 2.80 1.74 0.16; Si -3.28 0.03 0.46; Si -0.02 -0.50 3.39; La -0.55 -0.96 -3.35"}, "cell 2": {"from_its_crystal_eV": 3.22, "charge_correction_in_that_eV": 0.2, "film's_bonds_changed": {"broken": {"La–O": 7, "Si–O": 1}, "made": {"La–O": 5, "Si–O": 1}}, "neighbours_Å": "O 1.97, O 1.99, O 2.22, La 3.64", "guest's_Bader_charge_e": 0.76, "cell's_moment_μB": 1.0, "guest's_Hirshfeld_moment_μB": 0.44, "highest_filled_level": {"over_the_film's_valence_edge_eV": -0.09, "share_on_the_guest": 0.34}, "lowest_empty_level": {"over_the_film's_valence_edge_eV": 0.88, "share_on_the_guest": 0.44}, "atoms_within_3.6_Å_of_the_guest_xyz": "O -0.17 0.91 -1.74; O -0.42 -1.52 1.21; O 0.50 0.97 1.93; O -2.48 0.94 1.07; O 0.20 -2.71 -1.53; O -0.71 3.07 -0.28; La 1.61 2.51 -1.16; La -2.51 1.75 -1.15; Si 0.52 -2.25 2.32; O 2.74 1.72 0.84; O 2.83 0.15 -1.85; Si 1.93 1.68 2.23; O 2.04 -2.20 1.86; O -3.10 -1.62 0.53; La -1.52 -3.26 -0.02"}}}, "+3": {"mean_from_its_crystal_eV": {"r²SCAN": 3.67, "r²SCAN+rVV10": 3.45, "PBEsol": 3.53}, "mean_from_the_free_atom_eV": {"r²SCAN": 0.24, "r²SCAN+rVV10": -0.36, "PBEsol": -0.21, "HSE06": 0.75, "DD-PBE0": 0.54}, "r²SCAN_lowest_sites": {"cell 1": {"from_its_crystal_eV": 3.13, "charge_correction_in_that_eV": 0.86, "film's_bonds_changed": {"broken": {"La–O": 44, "Si–O": 2}, "made": {"La–O": 41, "Si–O": 2}}, "neighbours_Å": "O 1.96, O 2.00, O 2.02, O 2.05", "guest's_Bader_charge_e": 1.21, "cell's_moment_μB": 0, "highest_filled_level": {"over_the_film's_valence_edge_eV": -0.16, "share_on_the_guest": 0.16}, "lowest_empty_level": {"over_the_film's_valence_edge_eV": 2.15, "share_on_the_guest": 0.42}, "atoms_within_3.6_Å_of_the_guest_xyz": "O 0.12 0.82 -1.77; O 1.84 -0.76 -0.23; O -1.77 0.82 0.51; O -0.08 -1.07 1.75; O -0.79 -2.42 -1.39; Si 3.16 0.25 0.02; Si -3.21 0.04 0.34; O 2.70 1.83 0.08; Si -0.07 -0.45 3.31; O -3.13 -1.58 0.43; O -0.53 1.07 3.33"}, "cell 2": {"from_its_crystal_eV": 4.2, "charge_correction_in_that_eV": 0.56, "film's_bonds_changed": {"broken": {"La–O": 8, "Si–O": 1}, "made": {"La–O": 7, "Si–O": 1}}, "neighbours_Å": "O 1.96, O 1.99, O 2.00, O 2.10, O 2.61, La 3.22", "guest's_Bader_charge_e": 1.2, "cell's_moment_μB": 0, "lowest_empty_level": {"over_the_film's_valence_edge_eV": 1.96, "share_on_the_guest": 0.42}, "atoms_within_3.6_Å_of_the_guest_xyz": "O -0.64 -0.41 -1.81; O 0.10 -1.92 0.50; O 0.62 0.44 1.85; O -0.44 1.99 -0.51; O -2.43 0.25 0.92; O 2.89 1.01 0.71; La -2.68 0.81 -1.45; Si 2.11 1.05 2.12; La 2.25 1.82 -1.42; Si 0.84 -2.67 1.79; La -1.47 0.84 3.03; Si -1.39 3.19 0.25"}}}}, "doubts": ["Some of these results are doubtful; see the notes after them."], "notes_on_the_results": {"doubts": ["At charge −1 in cell 1, the film ends 0.88 eV lower in r²SCAN once the guest is taken out again, and that gain isn't counted.", "At charge 0 in cell 1, the film ends 0.88 eV lower in r²SCAN once the guest is taken out again, and that gain isn't counted.", "At charge +1 in cell 1, a site that was lower only by the film's own settling was passed over.", "At charge +1 in cell 2, the film ends 0.11 eV lower in r²SCAN once the guest is taken out again, and that gain isn't counted.", "At charge +2 in cell 1, a site that was lower only by the film's own settling was passed over."]}, "run_times": ["the guest's starting places, by geometry alone, 2 runs: 9 to 11 s each on 4 vCPUs (AMD EPYC 9755).", "relaxations with a learned potential, and not DFT, 20 runs (111 atoms): 3 to 23 s each on one shared H100.", "relaxations at each charge, in r²SCAN at the searches' cutoff, in our DFT code, 2 runs (111 atoms): 142 to 160 s each on one H100.", "relaxations at each charge, in r²SCAN at the searches' cutoff, in our DFT code, 13 runs (111 atoms): 459 to 1,874 s each on 4 vCPUs (AMD EPYC 9755).", "relaxations of the film with the guest taken out, in r²SCAN at the searches' cutoff, in our DFT code, 12 runs (110 atoms): 164 to 925 s each on 4 vCPUs (AMD EPYC 9755).", "single points in r²SCAN, with the search for lower states, in our DFT code, 10 runs (110 atoms): 72 to 459 s each on 8 vCPUs (AMD EPYC 9755).", "single points in r²SCAN, then r²SCAN+rVV10, then PBEsol, with the search for lower states, in our DFT code, 12 runs (110 to 111 atoms): 94 to 352 s each on 8 vCPUs (AMD EPYC, AMD EPYC 9755, Intel Xeon).", "single points in HSE06, then DD-PBE0, with the search for lower states, in our DFT code, 2 runs (110 atoms): 14 to 22 s each on one H200.", "single points in HSE06, then DD-PBE0, with the search for lower states, in our DFT code, 10 runs (111 atoms): 17 to 35 s each on one H100.", "the free atom in r²SCAN, in our DFT code (1 atoms): 26 s on 8 vCPUs (AMD EPYC).", "the free atom in r²SCAN+rVV10, in our DFT code (1 atoms): 33 s on 8 vCPUs (AMD EPYC).", "the free atom in PBEsol, in our DFT code (1 atoms): 16 s on 8 vCPUs (AMD EPYC).", "the free atom in HSE06, in our DFT code (1 atoms): 22 s on 8 vCPUs (AMD EPYC).", "the free atom in DD-PBE0, in our DFT code (1 atoms): 38 s on 8 vCPUs (AMD EPYC 9755).", "the guest's own crystal, relaxed in r²SCAN, in our DFT code (1 atoms): 10 s on 8 vCPUs (AMD EPYC).", "the guest's own crystal, relaxed in r²SCAN+rVV10, in our DFT code (1 atoms): 11 s on 8 vCPUs (AMD EPYC).", "the guest's own crystal, relaxed in PBEsol, in our DFT code (1 atoms): 8 s on 8 vCPUs (AMD EPYC)."]}